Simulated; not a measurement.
{"formula": "MgRu6P4", "space_group": "P-6m2", "property": "Mössbauer parameters", "of": {"nucleus": "99Ru"}, "method": {"name": "r²SCAN", "program": "dft", "known_error": "In our tests its isomer shifts missed 11 measured ones by 0.06 mm/s on average, of a range of 1.9."}, "notes": ["The parameters are for atoms at rest. Velocities are for the γ ray of 89.4 keV. The coupling is eQVzz, for the excited level's tabulated quadrupole moment Q of +231 mb (Stone, IAEA, INDC(NDS)-0833, 2021). A site's number counts its element's sites in the structure's order.", "The isomer shift is against Ru metal, from the density at the nucleus by a straight line that is fitted to the measured shifts of 11 sites. Four of those are complex ions, which we calculated in salts of our own choice. We haven't compared this nucleus's calculated couplings with measured ones."], "structure": {"cell": {"a": 6.981, "c": 3.536}, "sites": [["Mg", "1a", 0, 0, 0], ["Ru", "3j", 0.5379, 0.4621, 0], ["Ru", "3k", 0.1955, 0.8045, 0.5], ["P", "1c", "1/3", "2/3", 0], ["P", "3k", 0.8147, 0.1853, 0.5]], "relaxed_in": "r²SCAN", "starting_structure": "a calculated one, made by putting other elements into a structure from the Materials Project or the Crystallography Open Database and relaxing it with the learned potential PET-OMat"}, "values": {"sites": {"Ru1": {"isomer_shift_mm_per_s": -0.42, "quadrupole_coupling_mm_per_s": -0.52, "Vzz_1e21_V_per_m2": -6.65, "asymmetry": 0.28, "Vzz_axis": "at right angles to c (towards a neighbouring P)"}, "Ru2": {"isomer_shift_mm_per_s": -0.46, "quadrupole_coupling_mm_per_s": -0.53, "Vzz_1e21_V_per_m2": -6.81, "asymmetry": 0.1, "Vzz_axis": "at right angles to c"}}, "mean_isomer_shift_mm_per_s": -0.44}, "ground_state": {"method": "r²SCAN", "program": "dft", "energy_above_hull_meV_per_atom": 0, "magnetic_order": "none"}, "notes_on_the_results": {"notes": ["By Löwdin's projections, Ru1's d orbitals hold 7.41 electrons, and dxy + dx²−y² − (dxz + dyz)/2 − dz² is −0.02, with z along the axis of Vzz; Ru2's d orbitals hold 7.55 electrons, and dxy + dx²−y² − (dxz + dyz)/2 − dz² is +0.08, with z along the axis of Vzz. These counts move charge from anions to cations, so they compare only between sites with like neighbours, and to about 0.03 electron. A positive imbalance makes Vzz more positive, but uneven p orbitals, which aren't counted, often outweigh it."]}, "run_times": {"this_property": ["r²SCAN single point with electric field gradients, 2 runs (11 atoms): 23 s (686 k-points) and 39 s (1,458 k-points) on 4 vCPUs (AMD EPYC).", "r²SCAN single point (11 atoms, 686 k-points): 32 s on 4 vCPUs (AMD EPYC).", "Together these used 6.3 vCPU-minutes."]}}